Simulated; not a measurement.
{"formula": "RuSb2", "space_group": "Pnnm", "property": "relaxed structure and ground state", "method": {"name": "r²SCAN-L", "program": "VASP 6.6.1", "in_general": "The crystal is relaxed with density functional theory in VASP, a plane-wave PAW code, using r²SCAN-L, a meta-GGA functional that takes the density's Laplacian in place of the orbitals' kinetic energy, with spin. DFT starts from a learned potential's guess (PET-MAD or PET-OMat) where that lies near the starting structure, and from the starting structure too where the guess goes far. A few collinear magnetic orders are tried wherever a moment survives, and the relaxation keeps the starting symmetry unless such an order lowers it. All this is at 0 K, for perfectly ordered crystals, without zero-point energy, spin–orbit coupling, a Hubbard U or long-range dispersion forces. VASP gives the energies, forces and stresses, and our own optimiser moves the atoms and the cell, with the stress corrected for the finite cutoff. With moments it converges badly in VASP at these settings. In our tests on 16 small magnets a tenth of its runs failed, and only four crystals had a result after four or more hours on 16 CPUs. Four elements that it doesn't take here converged in it to energies that seem too low by over 0.1 eV per atom, and a compound could do the same.", "caveats": ["In our tests this functional took one or more elements, which it isn't run on, to energies that seem too low by over 0.1 eV per atom. A compound could do the same."]}, "values": {"volume_Å3_per_atom": 21.85, "density_g_per_cm3": 8.73, "formation_energy_eV_per_atom": -0.228, "band_gap_eV": 0.14, "least_direct_gap_eV": 0.54, "magnetic_order": "none"}, "structure": {"cell": {"a": 6.006, "b": 6.752, "c": 3.233}, "sites": [["Ru", "2a", 0, 0, 0], ["Sb", "4g", 0.1822, 0.3592, 0]], "relaxed_in": "r²SCAN-L", "starting_structure": "a measured one from the Crystallography Open Database", "before_relaxation": {"space_group": "Pnnm", "cell": {"a": 5.951, "b": 6.674, "c": 3.179}, "sites": [["Ru", "2a", 0, 0, 0], ["Sb", "4g", 0.1812, 0.359, 0]]}}, "measured": ["Measured at an unlisted temperature: a = 5.951 Å, b = 6.674 Å and c = 3.179 Å (Acta Chemica Scandinavica A 31, 253, 1977; COD 9009915). The relaxed volume is 3.8% larger. In the measured cell, the relaxed fractional coordinates put every atom within 0.01 Å of its measured place."], "notes_on_the_results": {"notes": ["Relaxed RuSb₂: space group Pnnm, 6 atoms in the primitive cell, 21.85 Å³ per atom, 8.73 g/cm³", "Neighbours: Ru has 6 Sb (2 at 2.66 and 4 at 2.68 Å) and 2 Ru at 3.23 Å. Sb has 3 Ru (1 at 2.66 and 2 at 2.68 Å) and 1 Sb at 2.90 Å.", "Formation energy: −0.228 eV per atom, from hcp Ru (space group P6_3/mmc) and rhombohedral Sb (space group R-3m).", "Magnetism: no moments survive from a start with parallel spins.", "Band gap (r²SCAN-L): 0.14 eV, indirect, from the zone-boundary point k = (0.5, 0.5, 0.5) to a point near k = (0, 0, 0.28). The least direct gap is 0.54 eV, at a point near k = (0, 0.3, 0.27). Here k is in the reciprocal axes of the conventional cell."]}, "run_times": {"this_calculation": ["VASP, r²SCAN-L single point, 3 runs (6 atoms): from 2.8 min (40 k-points, spin-polarised, light settings) to 13 min (192 k-points) on 4 vCPUs (AMD EPYC), summing to 26 min.", "The learned potential PET-OMat, finite-difference Hessian to precondition DFT's relaxation (6 atoms): 8 s on 4 vCPUs (AMD EPYC).", "VASP, r²SCAN-L relaxation (6 atoms, 72 k-points, 4 steps): 13 min on 16 vCPUs (AMD EPYC).", "VASP, r²SCAN-L single point with band energies (6 atoms, 160 k-points, bands at 193 k-points): 4.9 min on 16 vCPUs (AMD EPYC).", "Together these used 6.4 vCPU-hours."]}}